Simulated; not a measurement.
{"property": "core-level binding energies and their shifts (XPS)", "surface": "β-Si₃N₄(0001) with 6.0 NH₂ and 6.0 NH per nm²", "species": "Zr(NMe2)4 (tetrakis(dimethylamido)zirconium), adsorbed whole. No atom of it is within bonding distance of the surface. It accepts 3 hydrogen bonds.", "structure_from": "r²SCAN+rVV10 in our DFT code relaxed it, after a search with a learned potential. It's the lowest structure found in which the adsorbate stays whole, and its reactions, which may lead lower, weren't searched for. In that functional it lies at -0.94 eV from the clean slab and the free adsorbate.", "series": ["Core levels after adsorption of compounds of Zr on β-Si₃N₄(0001) with 6.0 NH₂ and 6.0 NH per nm², changing the ligands", "Core levels after adsorption of the compounds M(NMe2)4 on β-Si₃N₄(0001) with 6.0 NH₂ and 6.0 NH per nm², changing the central atom M", "Core levels after adsorption of Zr(NMe2)4 on NHx-ended nitrides, changing the nitride", "Core levels after adsorption of Zr(NMe2)4 on the metals, nitrides and oxides that meet in selective deposition, changing the surface", "Core levels after adsorption of Zr(NMe2)4 on β-Si₃N₄(0001), changing how the surface is ended"], "slab": "The slab was cut from the bulk crystal, with five atomic planes. Its lowest layers are held at the bulk's places, and their cut bonds are capped with H. Its top was annealed with the learned potential PET-MAD-S 1.6, and r²SCAN+rVV10 then chose among several forms. Here its cell has 45 Si, 73 N, 69 H, Zr and 8 C in all, on 1.50 nm², which makes 0.67 of the added species per nm². The crystal's own narrow channels run straight through the slab, to its held back.", "definition": "A binding energy is the energy that takes one electron out of that atom's core shell, with the other electrons relaxed and the nuclei held, as in the main line of an X-ray photoelectron spectrum (XPS). It counts from the clean face's vacuum level, with the substrate's own lines held where they are on the clean face, as spectra are aligned in practice. A measured spectrum counts from the sample's Fermi level, and so lies several eV lower, so it's the distances between the lines here, the substrate's included, that compare with one. A shift is this line less the other, so that a positive one is a higher binding energy. Its initial-state part is the change in the depth of the shell's Kohn–Sham level without a hole, and its final-state part is the rest, which is negative where the hole is better screened. Satellites, multiplets and vibrations are left out.", "method": "Plane-wave PAW DFT in VASP 6.6.1, in r²SCAN, HSE06 and PBEsol, all on that one structure, with a cutoff of 450 eV, real-space projectors, Gaussian smearing of 0.05 eV, the Γ point, and the Coulomb kernel cut off across the vacuum. The PAW files are Si_GW, N_GW, H, Zr_sv and C. Each energy is the difference of two self-consistent total energies, with and without the hole (ΔSCF). The hole is spherical and has no spin, and the rest of the core is frozen. The runs have no spin. The electron leaves the slab. Our own classical correction turns the thin slab, with a hole in every cell, into a thick solid with one hole. It treats the hole as a charge in a layered dielectric (after Komsa and Pasquarello, Phys. Rev. Lett. 110, 095505, 2013), whose permittivity is the slab's own answer to a field in r²SCAN. With a hole the bands' fillings are held, with few or no empty bands, so VASP's warnings of too few bands and of their order are expected. The energy is minimised until a step gains under 3 meV, or for at most 16 steps (twice, if those still gain over 30), in PBEsol from the ground state's orbitals, and then in each other functional from the last one's. That aims at the state which grows out of the ground state, though where the hole pulls an empty level down, electrons can drift into it. Charges are Bader's, from critic2, and count the hole's own. They're only a rough guide to a shift, since a hole makes its atom's basin swell, and the border between two atoms of one element moves easily. So a species' gain of Bader electrons overstates what the hole draws from the slab, most of all where its atom is bonded to the surface. A bond here is a distance within about 0.4 Å of the sum of two covalent radii.", "scale": "The calculation gives only differences, so each functional is made to match one measured line of each element, which no shift depends on: Zr 3d5/2 at 178.8 eV from the Fermi level in zirconium (as given by the X-Ray Data Booklet), with HSE06 made to match r²SCAN on ZrCl4 gas instead; N 1s at 405.52 eV in NH3 gas (as given by Jana and Herbert, 2023); C 1s at 290.84 eV in CH4 gas (as given by Wang and Chong, 2025); Si 2p3/2 at 107.1 eV in SiH4 gas (our estimate from the 107.3 eV that Ozaki et al., 2016 give for Si 2p, which we take for the doublet's centre). ", "known_errors": "Our lab check was on OH, water and small molecules on oxides, half of them on TiO₂. r²SCAN missed 14 measured shifts between two lines of one element in one sample by 0.30 eV on average, or 11% of their mean size (HSE06 by 0.31 eV and PBEsol by 0.29 eV), and by 1.1 at most, and had the right sign in 14 of the 14 of 0.2 eV or more. It missed 4 distances between lines of unlike elements by 0.34 eV on average, or 0.16% (HSE06 by 0.26 eV and PBEsol by 0.53 eV), and by 0.5 at most. That met our own marks. It had no case like this one, with such a species on this sort of substrate, so these values' errors may be larger. A transition metal's own line in a compound is less sure: r²SCAN missed 6 measured shifts of Ti, Cr, Fe and Co between gases by 0.45 eV on average, or 18% (HSE06 by 0.30 eV). The scale of Zr is set in a metallic crystal, and carries over to other materials less well. On such scales r²SCAN's binding energies of gases were off from measurements by -0.1 to +0.1 eV for Sn, -1.2 to -0.3 eV for Ti, -1.1 to -0.3 eV for Cr, +0.3 to +0.4 eV for Fe and +0.2 to +0.9 eV for Co (at most 0.3%), and no other element was tested. A distance between such a line and another element's has that error too, and shifts between like compounds should be surer. On the molecules by which we chose the PAW files, r²SCAN's shifts differed on average from those of all-electron PySCF, whose whole core relaxes, by 0.05 eV for Zr (2%; 4 molecules; 0.05 eV in the final-state part alone), 0.04 eV for N (1%; 8 molecules; 0.02 eV in the final-state part alone), 0.05 eV for C (1%; 10 molecules; 0.03 eV in the final-state part alone) and 0.18 eV for Si (7%; 6 molecules; 0.11 eV in the final-state part alone). In tests on a few insulators and semiconductors, a line moved by 0.03 eV on average and 0.16 at most with the holes twice as far apart, at the same coverage (21 holes, in PBEsol); by 0.03 eV on average and 0.10 at most with a thicker slab (9 holes, in PBEsol); by 0.01 eV on average and 0.08 at most with a finer k-mesh (15 holes, in PBEsol); by 0.03 eV on average and 0.13 at most with a cutoff of 600 eV and exact projectors (9 holes, in r²SCAN). Between our thin slabs of one compound, the distance of the substrate's own lines from each other varies by up to about 0.4 eV (0.7 in SrTiO₃). No shift of a surface species from a free molecule was checked against measurements, and such a one also has the error of the face's vacuum level. The lines are for this coverage, and include the field of the species in the other cells. In three PBEsol tests outside metals, a quarter of the coverage moved a line by 0.14 to 0.37 eV, or 14 to 27% of the species' change to the vacuum level. A line also depends on its structure: bonds 0.02 Å shorter moved one molecule's Hf 4f by 0.22 eV.", "substrate": {"about": "Its own lines are of a hole on one atom near the clean slab's middle, which is only 4 Å under its outermost atoms, moved by their initial-state shifts to the mean of that element's atoms there.", "binding_energy_eV": {"Si 2p3/2": {"r²SCAN": 104.67, "HSE06": 104.68, "PBEsol": 104.55}, "N 1s": {"r²SCAN": 400.42, "HSE06": 400.44, "PBEsol": 400.55}}, "standard_deviation_of_those_atoms'_levels_in_r²SCAN_eV": {"Si": 0.05, "N": 0.1}, "electronic_permittivity_in_the_slab's_middle_in_r²SCAN": 4.1, "change_of_the_vacuum_level_from_the_clean_face's_in_r²SCAN_eV": -0.04}, "lines": [{"line": "Zr 3d5/2", "atom": "Zr1", "which_is": "Zr in Zr(NMe2)4 (which has no bond to the surface), bonded to 4 N", "atoms_like_it_with_itself": 1, "bond_lengths_ang": {"N": [2.05, 2.05, 2.06, 2.07]}, "height_over_the_clean_face's_outermost_heavy_atom_ang": 3.6, "binding_energy_eV": {"r²SCAN": 184.62, "HSE06": 184.62, "PBEsol": 184.31}, "shifts": [{"from": "free Zr(NMe2)4's Zr bonded to 4 N", "eV": {"r²SCAN": -0.6, "HSE06": -0.6, "PBEsol": -0.62}, "initial-state_part_in_r²SCAN_eV": 0.13, "final-state_part_in_r²SCAN_eV": -0.73}], "in_r²SCAN": {"bader_charge_without_and_with_the_hole_e": [2.33, 2.23], "species'_gain_of_bader_electrons_with_the_hole": 0.07, "correction_for_the_hole's_images_already_included_eV": 2.67}}, {"line": "N 1s", "atom": "N2", "which_is": "N in Zr(NMe2)4 (which has no bond to the surface), bonded to 2 C and Zr", "atoms_like_it_with_itself": 4, "bond_lengths_ang": {"C": [1.45, 1.45], "Zr": [2.06]}, "hydrogen_bonds": ["accepted from N, 2.33 Å from the H"], "height_over_the_clean_face's_outermost_heavy_atom_ang": 3.0, "binding_energy_eV": {"r²SCAN": 402.15, "HSE06": 402.2, "PBEsol": 402.3}, "shifts": [{"from": "the substrate's own line", "eV": {"r²SCAN": 1.73, "HSE06": 1.76, "PBEsol": 1.75}, "initial-state_part_in_r²SCAN_eV": 1.47, "final-state_part_in_r²SCAN_eV": 0.26}, {"from": "free Zr(NMe2)4's N bonded to 2 C and Zr", "eV": {"r²SCAN": -0.69, "HSE06": -0.68, "PBEsol": -0.71}, "initial-state_part_in_r²SCAN_eV": 0.14, "final-state_part_in_r²SCAN_eV": -0.83}], "in_r²SCAN": {"bader_charge_without_and_with_the_hole_e": [-1.31, -1.21], "species'_gain_of_bader_electrons_with_the_hole": 0.07, "range_of_the_like_atoms'_initial-state_shifts_from_this_one_eV": [-0.24, 0.19], "correction_for_the_hole's_images_already_included_eV": 2.63}}, {"line": "C 1s", "atom": "C3", "which_is": "C in Zr(NMe2)4 (which has no bond to the surface), bonded to 3 H and N", "atoms_like_it_with_itself": 8, "bond_lengths_ang": {"H": [1.09, 1.1, 1.1], "N": [1.45]}, "height_over_the_clean_face's_outermost_heavy_atom_ang": 2.4, "binding_energy_eV": {"r²SCAN": 289.89, "HSE06": 289.92, "PBEsol": 289.83}, "shifts": [{"from": "free Zr(NMe2)4's C bonded to 3 H and N (the mean of 8 such atoms, at 290.89 eV in r²SCAN, which lie from 290.81 to 290.98)", "eV": {"r²SCAN": -1.0, "HSE06": -1.0, "PBEsol": -1.04}, "initial-state_part_in_r²SCAN_eV": -0.06, "final-state_part_in_r²SCAN_eV": -0.94}], "in_r²SCAN": {"bader_charge_without_and_with_the_hole_e": [0.4, -0.75], "species'_gain_of_bader_electrons_with_the_hole": 0.06, "range_of_the_like_atoms'_initial-state_shifts_from_this_one_eV": [-0.1, 0.4], "correction_for_the_hole's_images_already_included_eV": 2.56}}], "agreement_of_the_functionals": {"shifts_whose_sign_they_agree_on": 4, "shifts_whose_sign_they_disagree_on": 0, "their_mean_span": "0.03 eV, or 3% of the shifts' mean size"}, "clean_face's_top_atoms'_binding_energies_in_r²SCAN_eV": ["N bonded to 2 H and Si, 0.0 Å deep: 402.16", "N bonded to H and 2 Si, 1.5 Å deep: 400.95", "N bonded to 3 Si, 1.2 Å deep: 400.59", "N bonded to 3 Si, 2.9 Å deep: 400.64"], "structure": {"about": "In Å, with z along the outward normal. The atoms with lines are numbered, and the rest of the species and the slab's nearest atoms follow.", "cell_ang": [[13.158, 0.0, 0.0], [-6.579, 11.395, 0.0], [0.0, 0.0, 26.0]], "atoms": ["Zr1 0.00 0.00 0.00", "N2 -1.96 0.08 -0.63", "C3 2.18 -2.07 -1.17", "C -2.82 -0.92 -1.23", "C -2.72 1.20 -0.11", "H -3.52 -1.35 -0.49", "H -3.43 -0.49 -2.04", "H -2.23 -1.73 -1.66", "H -3.25 1.74 -0.91", "H -2.07 1.92 0.39", "H -3.48 0.88 0.63", "N 0.89 -1.76 -0.57", "C 0.18 -2.94 -0.15", "H 2.07 -2.73 -2.03", "H 2.66 -1.15 -1.52", "H 2.85 -2.56 -0.45", "H -0.78 -2.67 0.32", "H 0.75 -3.53 0.58", "H -0.06 -3.60 -1.00", "C 0.53 2.94 -1.22", "N 0.98 1.68 -0.67", "C 2.35 1.73 -0.20", "H -0.49 2.85 -1.60", "H 1.17 3.26 -2.05", "H 0.56 3.74 -0.46", "H 2.64 0.79 0.27", "H 3.06 1.91 -1.03", "H 2.50 2.53 0.54", "C -0.07 1.44 2.72", "N 0.05 0.16 2.07", "C 0.16 -0.92 3.02", "H -0.11 2.25 1.99", "H -0.97 1.51 3.35", "H 0.79 1.64 3.38", "H 0.26 -1.88 2.52", "H 1.04 -0.80 3.67", "H -0.72 -0.97 3.68", "H 1.61 0.98 -2.75", "H -1.69 1.01 -2.75", "H -3.50 -2.43 -3.51", "H -0.47 4.25 -3.51", "H 3.81 -1.72 -3.51", "H -0.07 -1.88 -2.76", "H 0.70 2.70 -4.43", "H -2.74 -0.66 -4.42", "H 3.08 1.37 -3.48", "H 1.89 -1.95 -4.43", "H -0.45 -3.35 -3.48", "H -2.78 2.08 -3.48", "N -0.15 -2.40 -3.62", "N -2.10 1.34 -3.62", "N 2.11 1.15 -3.62", "N -0.15 5.20 -3.62", "N -4.48 -2.64 -3.62", "N 4.48 -2.47 -3.62", "H -0.25 5.72 -2.75", "H -4.89 -2.98 -2.75", "H 4.98 -2.65 -2.76", "N -0.07 2.76 -5.10", "N -2.40 -1.35 -5.10", "N 2.32 -1.32 -5.10"]}, "run_times": ["the ground state of a slab in VASP, in PBEsol and then r²SCAN and then HSE06, with its answer to a field (196 atoms): 2,052 s on 16 vCPUs (AMD EPYC).", "a core hole of a slab in VASP, in PBEsol and then r²SCAN and then HSE06, 3 runs (196 atoms): 890 to 1,329 s each on 16 vCPUs (Intel Xeon)."]}